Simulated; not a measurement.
{"formula": "Sr2MgPt7P3", "space_group": "I-4m2", "property": "orbital make-up of the electronic states", "method": {"name": "r²SCAN, with Löwdin's projections of the states", "program": "our DFT code", "known_error": "In our tests on 61 crystals, our DFT code and VASP agreed within 0.05 eV on a centre and 1 point on a share nine times in ten, but another choice of orbitals often changes a share by 10 to 60% of itself, and typically moves a centre by 0.1 eV, or by 0.3 for an early metal's d and 0.7 for a metal's p."}, "notes": ["Our DFT code projects the states on free atoms' orbitals, made orthogonal by Löwdin's method, and our own script averages over energy, so counts and shares are approximate.", "A shell's centre is the mean energy of the middle 80% of its filled states, over all its element's atoms, and its marks are the means around their 10% and 90% points. Its count includes its share of the bonds, so a formally empty shell has one too.", "Energies are from the Fermi level, and states are counted down to −12 eV, or −17 for P 3p. A shell may have gaps between its marks, so its centre is a mean and needn't be a level. Weight in a distant band can pull a mark far out, and the centre too.", "Densities of states are of both spins, and are converged to about 5%, except beside narrow peaks and in dips. Those at the Fermi level are averaged over about 0.1 eV, so beside a steep edge they take in its tail.", "The rest of the states lies in shells that aren't named, such as most elements' outer s, or in no orbital, as between the atoms. Most metals' empty p shells aren't projected on, so their neighbours' counts and shares take in part of that weight.", "The empty d shell of Sr is projected on for the shares, and not for the counts.", "The d shell of Sr is wide enough to take in part of the neighbours' states, so its weight at the Fermi level can be too high.", "These states are calculated without spin–orbit coupling, which would split Pt 5d."], "structure": {"cell": {"a": 4.099, "c": 27.047}, "sites": [["Sr", "4e", 0, 0, 0.1649], ["Mg", "2a", 0, 0, 0], ["Pt", "2b", 0, 0, 0.5], ["Pt", "4e", 0, 0, 0.2931], ["Pt", "4f", 0, 0.5, 0.0714], ["Pt", "4f", 0, 0.5, 0.5726], ["P", "2c", 0, 0.5, 0.25], ["P", "4e", 0, 0, 0.3801]], "relaxed_in": "r²SCAN", "starting_structure": "a calculated one, made by putting other elements into a structure from the Materials Project or the Crystallography Open Database and relaxing it with the learned potential PET-OMat"}, "values": {"filled_shells": {"Pt 5d": {"electrons_per_atom": 9.0, "centre_eV": -3.56, "lower_mark_eV": -5.9, "upper_mark_eV": -1.5}, "P 3p": {"electrons_per_atom": 3.8, "centre_eV": -4.64, "lower_mark_eV": -7.1, "upper_mark_eV": -0.8}}, "states_at_the_fermi_level_per_eV_per_atom": 0.39, "mean_states_per_eV_per_atom_in_ranges_from_the_fermi_level": {"−1.5 to 0 eV": 0.49, "−0.3 to 0 eV": 0.35, "0 to 0.3 eV": 0.34, "0 to 1.5 eV": 0.3}, "shares_at_the_fermi_level_percent": {"Pt 5d": 52, "P 3p": 25, "Sr 4d": 7, "the rest": 17}, "states_at_the_fermi_level_per_eV_per_atom_of_its_element": {"Sr 4d": 0.18, "Pt 5d": 0.37, "P 3p": 0.41}}, "ground_state": {"method": "r²SCAN", "program": "our DFT code", "energy_above_hull_meV_per_atom": 0, "magnetic_order": "none"}, "notes_on_the_results": {"notes": ["Within 1.5 eV of the Fermi level the density of states, per eV and atom and averaged over about 0.1 eV, is highest (0.67) at the lower end of that range. Within 1.5 eV of the Fermi level it is lowest (0.25) at +1.20 eV."]}, "run_times": {"this_property": ["Our DFT code, r²SCAN single point with density of states, 2 runs (13 atoms, 9×9×9 k-mesh, 16×16×16 k-mesh for the density of states): 90 to 93 s each on 16 vCPUs (AMD EPYC).", "Of these, the runs added for the analysis of the shells (methods run: r²SCAN) used 24 vCPU-minutes.", "Of these, the runs added for the analysis of the Fermi level (methods run: r²SCAN) used 25 vCPU-minutes.", "A calculation may also rest on runs that weren't added for it."]}}